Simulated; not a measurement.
{"fragment": "Ru(CH3C(CH)C(CH2)CH3)(CO)3", "formula": "RuC9H9O3", "face": "Ru(10-15)", "about": "Part of a network of reactions for the thermal atomic layer deposition of Ru on itself. The slab was cut from the crystal at rev-vdW-DF2's lattice (a = 2.711, c = 4.276 Å), and is 7.2 Å thick, with its lowest 50% of atoms held. It has narrow (0001) terraces, between steps of both close-packed sorts. In rev-vdW-DF2's tests of this slab with Cl, CO and an adatom, a finer k-mesh than the energies' moved an energy of adsorption by up to 0.01 eV (0.6%), a wider cell (where the site was the same) by 0.01 eV (0.6%), and more held layers by 0.13 eV (7.0%), where the percentages are of those energies' mean size.", "method": "Plane-wave PAW DFT. rev-vdW-DF2 made the structures and vibrations, from starts that learned potentials proposed, and r²SCAN+rVV10, optB88-vdW and RPBE are single points on those structures. optB88-vdW is close kin to rev-vdW-DF2, so their agreement shows little, and RPBE has no dispersion, so it binds large fragments too weakly. A star marks what is adsorbed. Each fragment is alone in its cell on a clean face, where a film that grows is crowded and rough. Energies are electronic, with no zero-point energy unless they say so. The slab is Ru100, with its lowest 50 atoms held, in a cell of 1.69 nm² by 25 Å, with a dipole correction. Its k-mesh is 2×2 shifted for structures and 2×2 shifted for energies, which are extrapolated from a Gaussian smearing of 0.2 eV. Each energy had a search for lower electronic states. rev-vdW-DF2's also tested for a magnet, and the other methods have spin only where it found one. Free molecules and solids were relaxed in rev-vdW-DF2 too, in cells and meshes of their own, and each method has one cutoff for them and the slab. Atoms count as bonded within 1.22 times the sum of their covalent radii plus 0.1 Å, and hollows of different stacking aren't told apart. Wavenumbers are with the slab held still, so by the reduced mass the stretch of a bond to one of its atoms is too low, by up to about half where that atom is much the lighter.", "search": "The learned potential PET-MAD relaxed 112 starts, which were made by docking it at random sites. It then tried 96 changes to the lowest. Another learned potential relaxed 144 more starts. DFT relaxed 4 of the proposed structures.", "known_errors": ["Against 9 binding energies of H, O and small molecules on Ru, Rh and Ir, derived from measurements, the mean absolute error was 0.33 eV (29% of the mean size) in rev-vdW-DF2, 0.49 (43%) in r²SCAN+rVV10, 0.33 (29%) in optB88-vdW and 0.29 (25%) in RPBE. In rev-vdW-DF2, all of them were too strong. RPBE's error is mostly that of NH₃ and two alkanes, which it binds too weakly or not at all. In rev-vdW-DF2, 7 differences between them of over 0.2 eV (0.61 on average) were 25% off, and 100% had the right sign. So rev-vdW-DF2 missed our pass mark (0.2 eV and 25%, with differences under 50% off and 85% right in sign). Trends between faces are barely tested. No measured case had a halogen, a precursor or a large ligand, or was on Mo or a compound.", "In all 26 whole reactions that were checked against tabulated enthalpies (of metal halides, carbonyls and RuO₄), all four methods put the way from the gaseous precursor to the film too far uphill, by a mean 1.6 to 1.9 eV a molecule (47% to 57% of the mean size). Their spread doesn't show this error, and how it's shared among the steps is unknown.", "A random 75 early fragments were searched again, about three times as hard and from another seed. In rev-vdW-DF2 that found a state over 0.1 eV lower (3% of a mean formation energy) in 6 of them, by at most 0.8 eV. The larger ones among them had had about 50 to 65 starts on PET-MAD, where later ones have 112."], "first_starts_that_became_something_else_on_PET-MAD": {"Ru(CH3C(CH)C(CH2)CH3)(CO)2* + CO*": 48, "Ru(CH3C(CH)C(CH2)CH3)(CO)* + 2 CO*": 6, "Ru(CH3C(C)C(CH2)CH3)(CO)3* + H*": 2, "Ru(CO)3* + CH3C(CH)C(CH2)CH3*": 2, "others": 1}, "formation_energy_eV": {"reaction": "Ru(solid) + 9 CH4(g) + 3 H2O(g) → Ru(CH3C(CH)C(CH2)CH3)(CO)3* + 16.5 H2(g)", "rev-vdW-DF2": 6.29, "r²SCAN+rVV10": 7.1, "optB88-vdW": 6.16, "RPBE": 9.95, "range": "3.79 eV, 51% of their mean size (0.94 eV without RPBE)", "signs": "agree"}, "in_rev-vdW-DF2": {"bonded": "Ru to 5 Ru; C to 2 Ru (×2); C to 1 Ru (×4); O to 1 Ru", "bonds_to_the_slab_Å": {"Ru1–Ru(s)": [2.71, 2.77, 2.88, 2.92, 2.98], "C2–Ru(s)": [2.08, 2.42], "C4–Ru(s)": [2.18], "C9–Ru(s)": [2.47, 2.48], "C10–Ru(s)": [2.13], "C17–Ru(s)": [2.03], "C21–Ru(s)": [1.99], "O22–Ru(s)": [2.38]}, "own_bonds_Å": {"Ru1–C2": 2.31, "C2–H3": 1.15, "C2–C4": 1.47, "C4–C5": 1.52, "C4–C9": 1.47, "C9–C10": 1.45, "C9–C13": 1.52, "Ru1–C17": 2.07, "C17–O18": 1.19, "Ru1–C19": 1.88, "C19–O20": 1.16, "Ru1–C21": 2.03, "C21–O22": 1.23}, "bader_charge_e": -1.13, "bader_charges_e": {"Ru1": 0.53, "C2": -0.38, "C4": -0.09, "C5": 0.02, "C9": -0.1, "C10": -0.16, "C13": 0.02, "C17": 0.69, "O18": -1.09, "C19": 0.93, "O20": -1.11, "C21": 0.53, "O22": -1.1}, "work_function_eV": {"clean": 4.87, "with_it": 4.87}, "d_band_centre_of_the_bonded_atoms_when_clean_eV": -1.43, "largest_move_of_a_slab_atom_Å": 0.07, "wavenumbers_cm-1": "41 58 66 67 80 90 96 122 135 144 158 173 191 209 220 255 311 316 322 331 342 360 376 398 405 434 456 480 504 515 547 560 576 671 702 854 878 920 962 980 994 1001 1048 1150 1173 1262 1316 1350 1359 1399 1418 1423 1438 1439 1480 1713 1966 2477 2903 2914 2956 2980 2986 3012 3026 3082", "poses_and_their_eV_above_it_on_the_structures_mesh": [["Ru to 5 Ru; C to 2 Ru (×2); C to 1 Ru (×4); O to 1 Ru", 0.0], ["Ru to 5 Ru; C to 3 Ru; C to 1 Ru (×3); C to 2 Ru (×2); O to 1 Ru", 0.0], ["Ru to 5 Ru; C to 1 Ru (×5); O to 1 Ru (×2); C to 2 Ru", 0.56], ["Ru to 5 Ru; C to 1 Ru (×6)", 0.77]], "structure_Å": "Ru1 0.00 0.00 0.96; C2 -1.17 -1.99 1.02; H3 -0.22 -2.63 1.07; C4 -2.18 -2.61 1.88; C5 -1.72 -3.65 2.87; H6 -1.37 -3.15 3.79; H7 -2.51 -4.36 3.16; H8 -0.87 -4.22 2.46; C9 -3.51 -2.00 2.07; C10 -3.75 -0.57 2.02; H11 -4.61 -0.23 2.60; H12 -2.89 0.10 2.06; C13 -4.56 -2.82 2.78; H14 -5.56 -2.41 2.60; H15 -4.38 -2.80 3.87; H16 -4.58 -3.88 2.46; C17 1.78 -0.89 1.52; O18 2.13 -1.61 2.40; C19 -0.49 0.06 2.77; O20 -0.78 0.07 3.89; C21 -0.13 2.02 0.96; O22 -0.67 2.99 1.49; Ru(s) 0.77 -1.24 -1.53; Ru(s) -0.56 1.16 -1.50; Ru(s) -1.83 -1.07 -0.73; Ru(s) 2.78 -0.16 -0.09; Ru(s) 1.51 2.24 -0.15; Ru(s) -0.54 -3.51 -0.75; Ru(s) -3.08 -3.33 0.02; Ru(s) -4.40 -0.93 0.03; Ru(s) 0.15 4.57 -0.10"}, "run_times": ["a search for a fragment's poses with the learned potential PET-MAD (122 atoms): 1,378 s on 16 vCPUs (AMD EPYC).", "relaxations with a learned potential, and not DFT (122 atoms): 109 s on one shared H100.", "rev-vdW-DF2 relaxation of a slab, 5 runs (100 to 122 atoms): 60 to 992 s each on 16 vCPUs (AMD EPYC, Intel Xeon).", "rev-vdW-DF2 single point on a slab, with a search for lower electronic states, 3 runs (100 to 122 atoms): 44 to 1,094 s each on 16 vCPUs (AMD EPYC).", "r²SCAN+rVV10 single point on a slab, with a search for lower electronic states, 2 runs (100 to 122 atoms): 226 to 276 s each on 16 vCPUs (AMD EPYC).", "optB88-vdW single point on a slab, with a search for lower electronic states, 2 runs (100 to 122 atoms): 54 to 101 s each on 16 vCPUs (AMD EPYC).", "RPBE single point on a slab, with a search for lower electronic states, 2 runs (100 to 122 atoms): 59 to 146 s each on 16 vCPUs (Intel Xeon).", "rev-vdW-DF2 force constants of an adsorbate by finite differences in the DFT code, 4 runs (122 atoms): 1,240 to 2,636 s each on 16 vCPUs (AMD EPYC, Intel Xeon)."]}